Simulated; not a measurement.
{"formula": "Ca3Cu2O5", "space_group": "Immm", "property": "surface energy and band edges", "of": {"face": "(1 1 0)", "termination": "half a plane of O, with Ca3Cu2O3 at 1.23 Å beneath it as cut"}, "method": {"name": "r²SCAN on a slab", "program": "dft", "known_error": "Magnets with a gap are untested, and on ten faces of other crystals ionisation energies were on average 0.8 eV too low in r²SCAN and 0.4 eV off in HSE06, and up to 1.7 and 1.1 too low."}, "notes": ["The slab was started in the crystal's magnetic order, and no other was tried at the face.", "The band edges are the crystal's own, and leave out the face's states in the gap.", "The moments are sizes, for each element's outermost atoms, however deep those lie. Each is within a sphere whose radius is about 0.4 of its atom's shortest bond, so a change in that bond at the face changes the value by that alone.", "The cut leaves half of one plane on each side, and a face that ends in a whole plane can have very different values.", "The cut breaks 20.3 Ca–O (2.43 to 2.49 Å) and 4.1 Cu–O (1.90 Å) bonds per nm², for the two new faces together.", "The slab's atoms weren't shaken in DFT, so any distortion that orders the orbitals at the face may have been missed. In our tests with a U on six faces whose ions have a choice of orbitals, shaking lowered two surface energies, by 12 and 23%.", "The slab is bare and stoichiometric. A learned potential (PET-OMat) chose its cut and starting positions, from which r²SCAN relaxed it, with its middle held. A reconstruction may have been missed.", "The remaining notes are on the crystal's structure and ground state.", "r²SCAN can choose the wrong magnetic order, or give one to a crystal that really has none."], "caution": "The crystal's structure or ground state is in some doubt; see the notes after the results.", "structure": {"cell": {"a": 3.215, "b": 3.801, "c": 19.801}, "sites": [["Ca", "2a", 0, 0, 0], ["Ca", "4i", 0, 0, 0.188], ["Cu", "4i", 0, 0, 0.4024], ["O", "2c", 0.5, 0.5, 0], ["O", "4i", 0, 0, 0.3046], ["O", "4j", 0.5, 0, 0.0961]], "relaxed_in": "r²SCAN", "starting_structure": "a calculated one, made by putting other elements into a structure from the Materials Project or the Crystallography Open Database and relaxing it with the learned potential PET-OMat", "slab": {"atoms": 100, "thickness_A": 24.5, "surface_cell": {"a": 4.98, "b": 10.21, "gamma": 104.1}}}, "values": {"surface_energy_J_per_m2": 1.1, "ionisation_energy_eV": 4.86, "electron_affinity_eV": 3.91, "gap_at_face_eV": 0.3, "filled_surface_states_above_valence_top_eV": 0.25, "empty_surface_states_below_conduction_bottom_eV": 0.4, "tensile_surface_stress_averaged_over_directions_N_per_m": 0.9, "outer_atoms_move_out_from_slab_middle_A": {"O": -0.28}, "moment_within_spheres_of_topmost_atoms_μB": {"Cu": 0.35}, "their_moment_within_spheres_in_the_crystal_μB": {"Cu": 0.48}}, "ground_state": {"method": "r²SCAN", "program": "dft", "energy_above_hull_meV_per_atom": 4, "magnetic_order": "antiferromagnetic"}, "notes_on_the_results": {"notes": ["A calculation of the band edges in HSE06 failed.", "The remaining notes are on the crystal's structure and ground state.", "Without a U, the gap in r²SCAN of a compound with moments on an open d shell can be several times too narrow."]}, "run_times": {"this_property": ["The learned potential PET-OMat, first guess at the structure, which DFT may not use (20 atoms): 13 s on 4 vCPUs (AMD EPYC).", "The learned potential PET-OMat, screening and relaxations of candidate slabs, 4 runs: from 60 s (at most 96 atoms, 1 face) to 5.2 min (at most 200 atoms, 5 faces) on 16 vCPUs, summing to 10 min.", "r²SCAN relaxation in a fixed cell, 8 runs (spin-polarised, cell with vacuum): from 41 s (40 atoms, 25 k-points, 4 steps) to 6.0 min (100 atoms, 15 k-points, 4 steps) on 16 vCPUs (AMD EPYC), summing to 24 min.", "r²SCAN single point, 16 runs (spin-polarised): from 15 s (20 atoms, 126 k-points) to 8.0 min (100 atoms, 18 k-points, cell with vacuum) on 16 vCPUs (AMD EPYC), summing to 34 min.", "r²SCAN single point with band energies, 5 runs (spin-polarised): from 14 s (20 atoms, 108 k-points, bands at 1 k-point) to 13 min (100 atoms, 18 k-points, bands at 22 k-points, cell with vacuum) on 16 vCPUs (AMD EPYC), summing to 33 min.", "r²SCAN single point with band energies (20 atoms, 40 k-points, bands at 1 k-point, spin-polarised): 16 s on 4 vCPUs (AMD EPYC).", "HSE06 single point with band energies (20 atoms, 40 k-points, bands at 9 k-points, spin-polarised): 79 s on 16 vCPUs (AMD EPYC).", "HSE06 single point (40 atoms, 16 k-points, spin-polarised, cell with vacuum): 56 min on 16 vCPUs (AMD EPYC).", "HSE06 single point, unfinished, 3 runs (60 atoms, spin-polarised, cell with vacuum): from 5.0 h (6 k-points) to 6.7 h (8 k-points) on 16 vCPUs (AMD EPYC), summing to 17 h.", "HSE06 single point, with its SCF unconverged (60 atoms, 8 k-points, spin-polarised, cell with vacuum): 19 min on 16 vCPUs (AMD EPYC).", "Together these used 314 vCPU-hours.", "These runs were for 4 cuts of its faces together."]}}